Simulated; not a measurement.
{"formula": "Ag4BiF8", "space_group": "R-3m", "property": "Bader charges", "method": {"name": "r²SCAN, with Bader's analysis of the density", "program": "our DFT code", "known_error": "In our tests on over 100 crystals, our DFT code's and VASP's mean charges of an element differed by 0.01 e in the median, and by about 0.3 e at most, in perchlorates, where our DFT code's match a calculation with all the electrons."}, "notes": ["Sites are numbered by element in the order of the structure's list, and are given only where an element's atoms differ by 0.05 e or more.", "A Bader charge is not an oxidation state: in a salt it's usually smaller, and in an alloy it also counts how the atoms share the space.", "Our own script averages the atoms' charges, and gives any maximum of the density on a bond between two like atoms of a non-metal or metalloid to those atoms.", "Electrons between the atoms, as in an electride, count as an atom's unless the density has a maximum there.", "The values leave out spin–orbit coupling.", "The remaining notes are on the crystal's structure and ground state.", "Without a U, r²SCAN can turn an insulating oxide or halide with moments into a metal.", "r²SCAN can give a metal moments that are too large, or that the real one lacks, and can choose the wrong order."], "caution": "The crystal's structure or ground state is in some doubt; see the notes after the results.", "values": {"mean_charges_e": {"Ag": 0.9, "Bi": 2.23, "F": -0.73}, "charges_of_unlike_sites_e": {"Ag1": 0.8, "Ag2": 0.93, "F1": -0.66, "F2": -0.75}, "mean_basin_volumes_Å3": {"Ag": 18.4, "Bi": 18.1, "F": 15.5}}, "structure": {"cell": {"a": 6.82, "c": 17.739}, "sites": [["Ag", "3a", 0, 0, 0], ["Ag", "9e", 0.5, 0, 0], ["Bi", "3b", 0, 0, 0.5], ["F", "6c", 0, 0, 0.2802], ["F", "18h", 0.152, 0.848, 0.5803]], "relaxed_in": "r²SCAN", "starting_structure": "a calculated one from the Alexandria database"}, "ground_state": {"method": "r²SCAN", "program": "our DFT code", "energy_above_hull_meV_per_atom": 138, "magnetic_order": "ferromagnetic", "kind_of_order_is_decided_in_this_method": false}, "notes_on_the_results": {"notes": ["The basins leave out 9% of the cell, where the density is under 0.001 electrons per bohr³.", "The remaining notes are on the crystal's structure and ground state.", "The magnetic order is undecided, since the lowest states are too close to rank with confidence.", "The ground state's Fermi level lies about 0.1 eV below a gap of about 1.9 eV, with 1 hole between them for every 13 atoms."]}, "run_times": {"this_property": ["Our DFT code, r²SCAN single point with Bader charges (13 atoms, 8×8×8 k-mesh, spin-polarised): 27 s on 16 vCPUs (AMD EPYC)."]}}